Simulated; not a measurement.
{"formula": "KNb4O5F", "space_group": "P4/mmm", "property": "orbital make-up of the electronic states", "method": {"name": "r²SCAN, with Löwdin's projections of the states", "program": "our DFT code", "known_error": "In our tests on 61 crystals, our DFT code and VASP agreed within 0.05 eV on a centre and 1 point on a share nine times in ten, but another choice of orbitals often changes a share by 10 to 60% of itself, and typically moves a centre by 0.1 eV, or by 0.3 for an early metal's d and 0.7 for a metal's p."}, "notes": ["Our DFT code projects the states on free atoms' orbitals, made orthogonal by Löwdin's method, and our own script averages over energy, so counts and shares are approximate.", "A shell's centre is the mean energy of the middle 80% of its filled states, over all its element's atoms, and its marks are the means around their 10% and 90% points. Its count includes its share of the bonds, so a formally empty shell has one too.", "What a shell has below the lowest energy that is counted, as in the 2s bands of N, O and F, is left out, so its count can be short.", "Energies are from the Fermi level, and states are counted down to −12 eV, or −17 for K 3p. A shell may have gaps between its marks, so its centre is a mean and needn't be a level. Weight in a distant band can pull a mark far out, and the centre too.", "Densities of states are of both spins, and are converged to about 5%, except beside narrow peaks and in dips. Those at the Fermi level are averaged over about 0.1 eV, so beside a steep edge they take in its tail.", "The empty d shell of K isn't projected on, though those of Ca, Sr and Ba are. So the other atoms' figures take in part of that weight, and can read up to about a fifth higher than they would beside one of those three.", "The rest of the states lies in shells that aren't named, such as most elements' outer s, or in no orbital, as between the atoms. Most metals' empty p shells aren't projected on, so their neighbours' counts and shares take in part of that weight."], "structure": {"cell": {"a": 4.162, "c": 8.38}, "sites": [["K", "1a", 0, 0, 0], ["Nb", "2e", 0, 0.5, 0.5], ["Nb", "2h", 0.5, 0.5, 0.2619], ["O", "1b", 0, 0, 0.5], ["O", "4i", 0, 0.5, 0.2493], ["F", "1c", 0.5, 0.5, 0]], "relaxed_in": "r²SCAN", "starting_structure": "a measured one from the Crystallography Open Database"}, "values": {"filled_shells": {"K 3p": {"electrons_per_atom": 6.0, "centre_eV": -14.56, "lower_mark_eV": -14.6, "upper_mark_eV": -14.5}, "Nb 4d": {"electrons_per_atom": 3.4, "centre_eV": -3.51, "lower_mark_eV": -7.5, "upper_mark_eV": -0.6}, "O 2p": {"electrons_per_atom": 4.9, "centre_eV": -5.69, "lower_mark_eV": -7.6, "upper_mark_eV": -3.9}, "F 2p": {"electrons_per_atom": 5.6, "centre_eV": -7.2, "lower_mark_eV": -8.1, "upper_mark_eV": -5.5}}, "states_at_the_fermi_level_per_eV_per_atom": 0.18, "mean_states_per_eV_per_atom_in_ranges_from_the_fermi_level": {"−1.5 to 0 eV": 0.26, "−0.3 to 0 eV": 0.22, "0 to 0.3 eV": 0.16, "0 to 1.5 eV": 0.32}, "shares_at_the_fermi_level_percent": {"Nb 4d": 88, "O 2p": 7, "F 2p": 2, "the rest": 4}, "states_at_the_fermi_level_per_eV_per_atom_of_its_element": {"Nb 4d": 0.44, "O 2p": 0.027, "F 2p": 0.032}}, "ground_state": {"method": "r²SCAN", "program": "our DFT code", "energy_above_hull_meV_per_atom": 0, "magnetic_order": "none"}, "notes_on_the_results": {"notes": ["Within 1.5 eV of the Fermi level the density of states, per eV and atom and averaged over about 0.1 eV, is highest (0.73) at +1.35 eV. Within 1.5 eV of the Fermi level it is lowest (0.15) at +0.45 eV."]}, "run_times": {"this_property": ["Our DFT code, r²SCAN single point with density of states (11 atoms, 405 k-points, 2,048-point k-mesh for the density of states): 10 s on 16 vCPUs (AMD EPYC)."]}}